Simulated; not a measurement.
{"formula": "PrEuCuS3", "space_group": "Pnma", "property": "relaxed structure and formation energy", "method": {"name": "r²SCAN", "program": "our DFT code", "known_error": "On compounds of trivalent lanthanides with 4f in the core in our tests, it missed measured volumes by 1.5% and five formation enthalpies by 0.1 eV per atom on average. Its competing phases and elements may have used one too. Put on one zero, their energies agreed within 0.13 meV per atom in nine of ten, but about one magnetic run in fifty ended in another state."}, "notes": ["A learned potential took the relaxation's first steps, and DFT finished it. No distortion of lower symmetry was looked for, except any that an order of spins or orbitals brings, so the crystal may be unstable against one.", "The hull is built from a list of measured and predicted phases of these elements, in the same method. Most of those were relaxed by a learned potential and then loosely by DFT, which in a few left the potential's cell as it was.", "A label such as S1 counts that element's sites, in the structure's order.", "The relaxed crystal is itself among the listed phases, one from the Materials Project.", "Pr is calculated as trivalent, with its 4f electrons held in the core, so their moment and levels are left out. Its PAW file is pslibrary's, regenerated with an added f projector that was set by agreement with VASP.", "r²SCAN can choose the wrong magnetic order, or give one to a crystal that really has none."], "caution": "Some of these results are doubtful; see the notes after them.", "values": {"formation_energy_eV_per_atom": -1.909, "energy_above_hull_meV_per_atom": 0, "band_gap_eV": 0.11, "gap_is_direct": true, "least_direct_gap_eV": 0.11, "density_g_per_cm3": 5.82, "volume_Å3_per_atom": 21.52, "magnetic_order_without_the_4f_moments_of_Pr": "antiferromagnetic", "kind_of_order_is_decided_in_this_method": false, "net_moment_without_the_4f_moments_of_Pr_μB_per_formula_unit": 0.0, "dimensions_of_bonding": 3, "is_polar": false, "nearest_neighbours_Å": {"Cu–S": 2.31, "Pr–S": 2.88, "Eu–S": 2.98}, "neighbours": {"Pr": "7 S at 2.88 to 3.00 Å", "Eu": "7 S at 2.98 to 3.09 Å and 3 Cu (1 at 3.30 and 2 at 3.32 Å) [1 more S at 3.76 Å]", "Cu": "4 S (1 at 2.31, 2 at 2.32 and 1 at 2.37 Å) and 3 Eu (1 at 3.30 and 2 at 3.32 Å) [CuS₄ tetrahedron, angles 104 to 122°]", "S1": "1 Cu at 2.37 Å, 3 Pr (2 at 2.88 and 1 at 3.00 Å) and 2 Eu at 3.09 Å", "S2": "2 Cu at 2.32 Å (122° apart), 2 Pr at 2.95 and 2.98 Å and 2 Eu at 2.98 Å", "S3": "1 Cu at 2.31 Å, 2 Pr at 2.92 Å and 3 Eu (2 at 2.99 and 1 at 3.00 Å)"}, "shortest_distances_of_other_pairs_Å": {"Pr–Cu": 3.46}, "lowest_mixture_of_other_formulas": [{"formula": "Pr3Eu3S8", "space_group": "C2", "share_of_atoms": 0.467, "formation_energy_eV_per_atom": -2.39, "structure_is_by_analogy": true}, {"formula": "PrCuS2", "space_group": "P2_1/c", "share_of_atoms": 0.267, "formation_energy_eV_per_atom": -1.602, "structure_is_from": "the Materials Project"}, {"formula": "Eu2CuS3", "space_group": "Pnma", "share_of_atoms": 0.2, "formation_energy_eV_per_atom": -1.831, "structure_is_by_analogy": true}, {"formula": "Cu", "share_of_atoms": 0.067}], "energy_above_that_mixture_meV_per_atom": 0}, "structure": {"cell": {"a": 11.123, "b": 4.047, "c": 11.473}, "sites": [["Pr", "4c", 0.0136, 0.25, 0.1825], ["Eu", "4c", 0.1819, 0.25, 0.5066], ["Cu", "4c", 0.257, 0.25, 0.7848], ["S", "4c", 0.1191, 0.25, 0.9418], ["S", "4c", 0.2789, 0.25, 0.1929], ["S", "4c", 0.4487, 0.25, 0.8627]], "relaxed_in": "r²SCAN", "before_relaxation": {"source": "a calculated one from the Materials Project", "space_group": "Pnma", "cell": {"a": 11.129, "b": 4.072, "c": 11.503}, "sites": [["Pr", "4c", 0.0119, 0.25, 0.1834], ["Eu", "4c", 0.1825, 0.25, 0.5054], ["Cu", "4c", 0.2556, 0.25, 0.7862], ["S", "4c", 0.1164, 0.25, 0.943], ["S", "4c", 0.2778, 0.25, 0.1919], ["S", "4c", 0.4499, 0.25, 0.8628]]}}, "notes_on_the_results": {"notes": ["Through its 7 S, Pr shares edges with 4 Pr, 6 Eu and 4 Cu, and corners with 2 Pr, 4 Eu and 1 Cu. Through its 7 S, Eu shares faces with 2 Eu, edges with 6 Pr, 2 Eu and 3 Cu, and corners with 4 Pr and 3 Cu. Through its 4 S, Cu shares edges with 4 Pr and 3 Eu, and corners with 1 Pr, 3 Eu and 2 Cu (Cu–S–Cu 122°).", "The formation energy is relative to double hcp Pr, distorted bcc Eu (antiferromagnetic in r²SCAN), fcc Cu and orthorhombic S₈.", "Another structure of this formula, one from the Materials Project in space group Pnma too but with its atoms arranged differently, lies 11 meV per atom above the crystal.", "Holding 4f in the core leaves false steps in formation energy from one lanthanide to the next. The energy above the hull mostly cancels these steps. r²SCAN can make the volume of a compound of divalent Eu 5% too small. A frozen 4f shell overstates the lanthanides' contraction. In our r²SCAN tests against measured cells, insulators' volumes were typically 2% too large with Pr or Nd and 1 to 2% too small with Dy to Tm, against 0.5% too large with Y, La or Lu.", "The magnetic order is undecided, since the lowest states are too close to rank with confidence.", "The band gap is direct, at Γ. The valence bands are as high at the zone-boundary point k = (0.5, 0, 0), to within 0.01 eV. r²SCAN puts europium's filled 4f states too high, so the real gap may be much wider than r²SCAN's. Here k is in the reciprocal axes of the conventional cell."]}, "run_times": {"relaxation_and_ground_state": ["The learned potential PET-OMat, first guess at the structure, which DFT may not use (24 atoms): 11 s on 4 vCPUs (AMD EPYC).", "Our DFT code, r²SCAN single point (24 atoms, 20 k-points, spin-polarised): 50 s on 4 vCPUs (AMD EPYC).", "Our DFT code, r²SCAN single point, 17 runs (spin-polarised): from 16 s (24 atoms, 90 k-points, light settings) to 2.2 min (48 atoms, 48 k-points, light settings) on 16 vCPUs (AMD EPYC), summing to 16 min.", "Our DFT code, r²SCAN relaxation (24 atoms, 84 k-points, spin-polarised, 6 steps): 65 s on 16 vCPUs (AMD EPYC).", "Our DFT code, r²SCAN single point with band energies, 2 runs (24 atoms, 84 k-points, spin-polarised): 81 s (bands at 14 k-points) and 1.9 min (bands at 66 k-points) on 16 vCPUs (AMD EPYC).", "Together these used 5.6 vCPU-hours."]}}